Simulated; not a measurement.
{"formula": "Mg2V3O8", "space_group": "C2/m", "property": "shifts of the vibrations at Γ with pressure", "method": {"name": "harmonic modes at Γ, from force constants by displacements in r²SCAN+U, in cells with 2% less and more volume, with the shape and atoms relaxed, in the same magnetic order", "program": "The DFT code, with our own scripts for the modes and their slopes", "known_error": "We haven't tested a magnet's slopes against measurement, but in 14 insulators without moments, half of 62 measured slopes, all under 10 cm⁻¹ per GPa, were met within 0.4."}, "notes": ["A Grüneisen parameter is −d ln ν/d ln V, and a slope is that times the frequency over the bulk modulus, both at zero pressure and 0 K.", "In our tests, two codes' Grüneisen parameters differed by up to 0.15 for lines above 170 cm⁻¹, and mostly by up to 0.4 for those from 90 to 150, and none under 90 was compared. For a line near 90 cm⁻¹ that pressure softens fast, they were −5.9 and −4.4.", "Polar modes are taken at their transverse frequencies.", "The magnetic order lowers the symmetry, and so splits some lines. Their means are given.", "The cell's angles change too, so the axes' changes needn't add up to the volume's.", "The remaining notes are on the crystal's structure and ground state.", "r²SCAN+U can choose the wrong magnetic order, or give one to a crystal that really has none.", "A U can give moments to a compound with one d electron that really has none, as it does the metal SrVO₃, and VO₂, whose ions really pair."], "caution": "The crystal's structure or ground state is in some doubt; see the notes after the results.", "values": {"highest_mode_slope_cm-1_per_GPa": 5.2, "highest_mode_gruneisen_parameter": 1.04, "least_gruneisen_parameter_of_modes_from_50_cm-1": 0.3, "modes": [{"frequency_cm-1": 165, "symmetry": "Bu", "allowed_in": "infrared", "gruneisen_parameter": 2.5, "slope_cm-1_per_GPa": 2.9, "kinetic_energy_and_motion": "V 87%"}, {"frequency_cm-1": 170, "symmetry": "Bg", "allowed_in": "Raman", "gruneisen_parameter": 1.34, "slope_cm-1_per_GPa": 1.6, "kinetic_energy_and_motion": "V 63%, Mg 31%"}, {"frequency_cm-1": 227, "symmetry": "Ag", "allowed_in": "Raman", "gruneisen_parameter": 0.96, "slope_cm-1_per_GPa": 1.5, "kinetic_energy_and_motion": "O 72%, Mg 25%"}, {"frequency_cm-1": 227, "symmetry": "Au", "allowed_in": "infrared", "gruneisen_parameter": 1.37, "slope_cm-1_per_GPa": 2.1, "kinetic_energy_and_motion": "Mg 51%, V 41%"}, {"frequency_cm-1": 229, "symmetry": "Bg", "allowed_in": "Raman", "gruneisen_parameter": 1.62, "slope_cm-1_per_GPa": 2.5, "kinetic_energy_and_motion": "V 68%, Mg 18%"}, {"frequency_cm-1": 231, "symmetry": "Bu", "allowed_in": "infrared", "gruneisen_parameter": 0.45, "slope_cm-1_per_GPa": 0.7, "kinetic_energy_and_motion": "O 60%, V 24%, Mg 16%"}, {"frequency_cm-1": 245, "symmetry": "Ag", "allowed_in": "Raman", "gruneisen_parameter": 1.17, "slope_cm-1_per_GPa": 2.0, "kinetic_energy_and_motion": "Mg 56%, V 24%, O 20%"}, {"frequency_cm-1": 265, "symmetry": "Bu", "allowed_in": "infrared", "gruneisen_parameter": 3.69, "slope_cm-1_per_GPa": 6.7, "kinetic_energy_and_motion": "Mg 77%, V 17%"}, {"frequency_cm-1": 272, "symmetry": "Ag", "allowed_in": "Raman", "gruneisen_parameter": 2.21, "slope_cm-1_per_GPa": 4.1, "kinetic_energy_and_motion": "Mg 78%, O 18%"}, {"frequency_cm-1": 273, "symmetry": "Au", "allowed_in": "infrared", "gruneisen_parameter": 2.11, "slope_cm-1_per_GPa": 4.0, "kinetic_energy_and_motion": "V 62%, Mg 27%"}, {"frequency_cm-1": 285, "symmetry": "Bg", "allowed_in": "Raman", "gruneisen_parameter": 1.28, "slope_cm-1_per_GPa": 2.5, "kinetic_energy_and_motion": "O 98%"}, {"frequency_cm-1": 299, "symmetry": "Bu", "allowed_in": "infrared", "gruneisen_parameter": 1.71, "slope_cm-1_per_GPa": 3.5, "kinetic_energy_and_motion": "O 58%, Mg 33%"}, {"frequency_cm-1": 327, "symmetry": "Au", "allowed_in": "infrared", "gruneisen_parameter": 0.93, "slope_cm-1_per_GPa": 2.1, "kinetic_energy_and_motion": "O 77%, V 18%"}, {"frequency_cm-1": 332, "symmetry": "Bg", "allowed_in": "Raman", "gruneisen_parameter": 1.48, "slope_cm-1_per_GPa": 3.4, "kinetic_energy_and_motion": "Mg 40%, V 33%, O 27%"}, {"frequency_cm-1": 340, "symmetry": "Au", "allowed_in": "infrared", "gruneisen_parameter": 1.77, "slope_cm-1_per_GPa": 4.2, "kinetic_energy_and_motion": "O 89%; stretches V–O"}, {"frequency_cm-1": 342, "symmetry": "Bu", "allowed_in": "infrared", "gruneisen_parameter": 2.07, "slope_cm-1_per_GPa": 4.9, "kinetic_energy_and_motion": "O 52%, Mg 28%, V 20%"}, {"frequency_cm-1": 360, "symmetry": "Ag", "allowed_in": "Raman", "gruneisen_parameter": 1.1, "slope_cm-1_per_GPa": 2.7, "kinetic_energy_and_motion": "V 45%, Mg 38%, O 18%"}, {"frequency_cm-1": 364, "symmetry": "Bu", "allowed_in": "infrared", "gruneisen_parameter": 0.63, "slope_cm-1_per_GPa": 1.6, "kinetic_energy_and_motion": "O 85%"}, {"frequency_cm-1": 391, "symmetry": "Bg", "allowed_in": "Raman", "gruneisen_parameter": 1.15, "slope_cm-1_per_GPa": 3.1, "kinetic_energy_and_motion": "O 91%"}, {"frequency_cm-1": 401, "symmetry": "Ag", "allowed_in": "Raman", "gruneisen_parameter": 1.12, "slope_cm-1_per_GPa": 3.1, "kinetic_energy_and_motion": "O 99%"}, {"frequency_cm-1": 446, "symmetry": "Ag", "allowed_in": "Raman", "gruneisen_parameter": 0.94, "slope_cm-1_per_GPa": 2.9, "kinetic_energy_and_motion": "O 98%"}, {"frequency_cm-1": 452, "symmetry": "Au", "allowed_in": "infrared", "gruneisen_parameter": 1.42, "slope_cm-1_per_GPa": 4.4, "kinetic_energy_and_motion": "O 92%; stretches V–O"}, {"frequency_cm-1": 453, "symmetry": "Bu", "allowed_in": "infrared", "gruneisen_parameter": 0.87, "slope_cm-1_per_GPa": 2.7, "kinetic_energy_and_motion": "V 58%, O 40%"}, {"frequency_cm-1": 466, "symmetry": "Bg", "allowed_in": "Raman", "gruneisen_parameter": 1.48, "slope_cm-1_per_GPa": 4.8, "kinetic_energy_and_motion": "O 89%; stretches V–O"}, {"frequency_cm-1": 492, "symmetry": "Bg", "allowed_in": "Raman", "gruneisen_parameter": 1.0, "slope_cm-1_per_GPa": 3.4, "kinetic_energy_and_motion": "O 91%; stretches V–O"}, {"frequency_cm-1": 498, "symmetry": "Bu", "allowed_in": "infrared", "gruneisen_parameter": 1.22, "slope_cm-1_per_GPa": 4.2, "kinetic_energy_and_motion": "O 95%; stretches V–O"}, {"frequency_cm-1": 525, "symmetry": "Au", "allowed_in": "infrared", "gruneisen_parameter": 1.09, "slope_cm-1_per_GPa": 4.0, "kinetic_energy_and_motion": "O 86%; stretches V–O"}, {"frequency_cm-1": 561, "symmetry": "Ag", "allowed_in": "Raman", "gruneisen_parameter": 1.13, "slope_cm-1_per_GPa": 4.4, "kinetic_energy_and_motion": "O 93%; stretches V–O"}, {"frequency_cm-1": 570, "symmetry": "Bu", "allowed_in": "infrared", "gruneisen_parameter": 0.84, "slope_cm-1_per_GPa": 3.3, "kinetic_energy_and_motion": "O 55%, V 39%; stretches V–O"}, {"frequency_cm-1": 630, "symmetry": "Bg", "allowed_in": "Raman", "gruneisen_parameter": 0.9, "slope_cm-1_per_GPa": 3.9, "kinetic_energy_and_motion": "O 84%; stretches V–O"}, {"frequency_cm-1": 635, "symmetry": "Au", "allowed_in": "infrared", "gruneisen_parameter": 0.3, "slope_cm-1_per_GPa": 1.3, "kinetic_energy_and_motion": "O 97%; stretches V–O"}, {"frequency_cm-1": 637, "symmetry": "Bu", "allowed_in": "infrared", "gruneisen_parameter": 1.07, "slope_cm-1_per_GPa": 4.7, "kinetic_energy_and_motion": "O 87%; stretches V–O"}, {"frequency_cm-1": 642, "symmetry": "Ag", "allowed_in": "Raman", "gruneisen_parameter": 0.84, "slope_cm-1_per_GPa": 3.7, "kinetic_energy_and_motion": "O 87%; stretches V–O"}, {"frequency_cm-1": 702, "symmetry": "Ag", "allowed_in": "Raman", "gruneisen_parameter": 0.73, "slope_cm-1_per_GPa": 3.5, "kinetic_energy_and_motion": "O 100%; stretches V–O"}, {"frequency_cm-1": 708, "symmetry": "Bu", "allowed_in": "infrared", "gruneisen_parameter": 1.26, "slope_cm-1_per_GPa": 6.2, "kinetic_energy_and_motion": "O 75%, V 25%; stretches V–O"}, {"frequency_cm-1": 723, "symmetry": "Ag", "allowed_in": "Raman", "gruneisen_parameter": 1.04, "slope_cm-1_per_GPa": 5.2, "kinetic_energy_and_motion": "O 95%; stretches V–O"}], "bulk_modulus_GPa": 145, "percent_change_of_axes_for_1_percent_of_volume": {"a": 0.25, "b": 0.42, "c": 0.24}}, "structure": {"cell": {"a": 10.41, "b": 5.891, "c": 4.78, "beta": 111.38}, "sites": [["Mg", "4i", 0.2724, 0, 0.8414], ["V", "2a", 0, 0, 0], ["V", "4h", 0, 0.2765, 0.5], ["O", "4i", 0.1053, 0, 0.4023], ["O", "4i", 0.3922, 0, 0.5847], ["O", "8j", 0.116, 0.2263, 0.8941]], "relaxed_in": "r²SCAN+U (U = 1 eV on V)", "starting_structure": "a calculated one from the Alexandria database"}, "ground_state": {"method": "r²SCAN+U", "program": "dft", "energy_above_hull_meV_per_atom": 51, "magnetic_order": "antiferromagnetic"}, "notes_on_the_results": {"notes": ["A separate calculation of its harmonic spectrum, by frozen waves, found no imaginary mode at its own wavevectors.", "The remaining notes are on the crystal's structure and ground state.", "Another structure of this formula, one from the Materials Project in space group P31c, lies 8 meV per atom below the crystal."]}, "run_times": {"this_property": ["r²SCAN+U relaxation in a fixed cell, 11 runs (26 atoms, 160 k-points, spin-polarised): from 45 s (2 steps) to 99 s (6 steps) on 16 vCPUs (AMD EPYC), summing to 13 min.", "r²SCAN+U finite-difference Γ-point phonons with their ground state, 3 runs (26 atoms, 96 k-points, spin-polarised): 16 to 18 min each on 16 vCPUs (AMD EPYC), summing to 51 min.", "Together these used 17 vCPU-hours."]}}